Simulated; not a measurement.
{"formula": "Y2Zn3Si", "space_group": "Pmm2", "property": "optical response and colour of a metal", "method": {"name": "r²SCAN", "program": "dft", "known_error": "In our tests on 21 metals, its reflectance near 633 nm missed the measured one by 4 percentage points in the median, but by 19 to 28 in copper, TiN and AuAl₂, and in an earlier test by 38 in VN."}, "notes": ["The spectrum is that of independent particles, without local fields or spin–orbit coupling. The free electrons' damping isn't calculated, but taken as 0.1 eV. The transitions between bands are smeared by 0.1 eV, and their lifetimes, which would smooth peaks and dips, are left out.", "A reflectance is a flat surface's at normal incidence, and the colour is that of its mirror reflection in daylight. They and ε are means over polarisations. The film is free-standing and has that mean ε, and the sunlight is AM1.5G. The sphere is far smaller than the wavelength, and a value for a range is a mean over photon energy. The dip is the lowest clear local minimum from 390 to 750 nm, and its place is only rough.", "The lowest plasmon is taken as the first energy at which ε₁ rises through zero with an ε₂ under 2, or under 5 if that zero is sharp. The strongest peak of energy loss can lie far higher. Over 8 eV ε₁ often grazes zero, so the plasmon can be many eV wide, and another zero could have counted. Its energy hasn't been tested against measurement."], "values": {"unscreened_plasma_energy_of_free_electrons_eV": 4.29, "least_unscreened_plasma_energy_over_polarisations_eV": 3.67, "polarisation_of_plasmon_and_onset": "along a", "lowest_plasmon_eV": 14.24, "interband_onset_eV": null, "reflectance_percent": {"450 nm": 31, "550 nm": 42, "633 nm": 53, "650 nm": 54}, "permittivity_at_633_nm": {"ε1": -4.2, "ε2": 11}, "dip_in_reflectance": {"wavelength_nm": 420, "reflectance_percent": 31}, "interband_ε2": {"0.5 eV": 50, "0.75 eV": 45, "1 eV": 23, "1.25 eV": 21, "1.5 eV": 16, "2 eV": 9.9, "3 eV": 7.7, "5 eV": 9.8}, "plasmonic_quality_−ε1/ε2_at_633_nm": 0.39, "colour_CIELAB": {"L*": 72, "a*": 7, "b*": 15, "C*": 16}, "sunlight_absorbed_by_an_opaque_piece_percent": 44, "daylight_through_a_10_nm_film_percent": 46, "width_of_hyperbolic_range_eV": 0.0, "absorption_of_a_small_sphere_in_water_um2_per_um3": {"400 to 700 nm": 23, "700 to 1350 nm": 7.6}, "mean_interband_ε2_from_800_to_2500_nm": 30}, "structure": {"cell": {"a": 3.92, "b": 4.158, "c": 7.355}, "sites": [["Y", "1a", 0, 0, 0], ["Y", "1b", 0, 0.5, 0.4756], ["Zn", "1c", 0.5, 0, 0.3214], ["Zn", "1c", 0.5, 0, 0.6544], ["Zn", "1d", 0.5, 0.5, 0.8224], ["Si", "1d", 0.5, 0.5, 0.151]], "relaxed_in": "r²SCAN", "starting_structure": "a calculated one from the Alexandria database"}, "ground_state": {"method": "r²SCAN", "program": "dft", "energy_above_hull_meV_per_atom": 28, "magnetic_order": "none"}, "notes_on_the_results": {"notes": ["The free electrons' plasma energy is 4.29 eV (4.8 along a, 4.3 along b and 3.7 along c). The plasmon is given for light polarised along a, where the crystal conducts best. That polarisation's ε₁ first rises through zero at 2.31 eV, but with an ε₂ of 8.1 that is too damped to count as a plasmon. The lowest zero that is sharp, or has little loss, is the plasmon at 14.24 eV.", "Up to 8 eV, the mean ε₂ of the transitions between bands has a local peak of 13 at 3.8 eV. For light polarised along a, the ε₂ of the transitions between bands is already over 1 at 0.3 eV, the lowest energy that is looked at, so no onset is given. A clear window, in which it stays under 1 just above the plasmon, is looked for only where the plasmon lies under 5 eV.", "At 633 nm, by axis, ε is −1.0 + 11i along a, −6.4 + 12i along b and −5.1 + 9.4i along c. Depending on the polarisation, it reflects 46% along a, 59% along b and 55% along c, a contrast of 13 points.", "Between 0.5 and 5 eV, a small sphere of it in water absorbs with its most prominent peak at 2.27 eV, where its cross-section for each volume is 30 μm² per μm³ and ε is −0.77 + 5.9i for the polarisation that absorbs most. By 5 eV that cross-section has risen further, to 52. The sphere's plasmon needs ε₁ near −3.5 and a small ε₂.", "From 3.86 eV to 4.46 eV, ε₁ is negative for one polarisation and positive for another, and that is the widest of several such stretches. But to count as hyperbolic it has to be larger in size than ε₂ in both, and no such range is 0.05 eV wide. Within that stretch it comes nearest at 4.13 eV, where ε is −1.1 + 8.8i along a, 0.10 + 12i along b and 1.6 + 13i along c."]}, "run_times": {"this_property": ["r²SCAN single point with independent-particle optics (6 atoms, 540 k-points, 270-point k-mesh for the optics, 78 bands, k·p interpolation between the k-points): 97 s on 4 vCPUs (Intel Xeon)."]}}